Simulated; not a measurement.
{"formula": "Ca5Ag2Zn", "space_group": "I4/mcm", "property": "electric field gradients and quadrupole couplings", "method": {"name": "r²SCAN", "program": "dft", "known_error": "In our tests on 74 crystals, 83 quadrupole couplings of various elements lay typically 10% from the measured ones, and within 25% four times in five, though small ones can be far off."}, "notes": ["The gradients are for atoms at rest. Vzz is the tensor's principal value of largest size. A coupling is the size of eQVzz/h, for the isotope's tabulated quadrupole moment Q (Stone, IAEA, INDC(NDS)-0833, 2021). A site's number counts its element's sites in the structure's order."], "caution": "Some of these results are doubtful; see the notes after them.", "values": {"sites": {"Ca1": {"Vzz_1e21_V_per_m2": 1.27, "asymmetry": 0.0, "isotope": "43Ca", "quadrupole_coupling_size_MHz": 1.25, "highest_NQR_line_MHz": 0.267}, "Ca2": {"Vzz_1e21_V_per_m2": -0.34, "asymmetry": 0.58, "isotope": "43Ca", "quadrupole_coupling_size_MHz": 0.333, "highest_NQR_line_MHz": 0.069}, "Ag": {"Vzz_1e21_V_per_m2": -4.5, "asymmetry": 0.01}, "Zn": {"Vzz_1e21_V_per_m2": -0.4, "asymmetry": 0.0, "Vzz_axis": "along c (towards a neighbouring Ca)", "isotope": "67Zn", "quadrupole_coupling_size_MHz": 1.19, "highest_NQR_line_MHz": 0.356}}}, "structure": {"cell": {"a": 8, "c": 14.774}, "sites": [["Ca", "4c", 0, 0, 0], ["Ca", "16l", 0.1688, 0.6688, 0.1453], ["Ag", "8h", 0.3755, 0.8755, 0], ["Zn", "4a", 0, 0, 0.25]], "relaxed_in": "r²SCAN", "starting_structure": "a calculated one from the Alexandria database"}, "ground_state": {"method": "r²SCAN", "program": "dft", "energy_above_hull_meV_per_atom": 0, "magnetic_order": "none"}, "notes_on_the_results": {"notes": ["At Zn, a coarser mesh of k-points changes the gradient by 21%.", "At Ca1, Ca2 and Ag, a coarser mesh of k-points may change the gradient by up to a quarter, or by 0.04 × 10²¹ V/m² where it is small."]}, "run_times": {"this_property": ["r²SCAN single point with electric field gradients (16 atoms, 432 k-points): 19 s on 16 vCPUs (Intel Xeon).", "r²SCAN single point with electric field gradients (16 atoms, 200 k-points): 61 s on 4 vCPUs (Intel Xeon).", "Together these used 9.1 vCPU-minutes."]}}